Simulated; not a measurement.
{"formula": "LiTlHgF6", "space_group": "P-31c", "property": "relaxed structure and formation energy", "method": {"name": "r²SCAN", "program": "our DFT code", "known_error": "On oxides and halides in our tests, it missed measured formation enthalpies by 0.07 eV per atom and volumes by 1% on average. Its competing phases and elements may have used any of our builds. Put on one zero, their energies agreed within 0.13 meV per atom in nine of ten, but about one magnetic run in fifty ended in another state."}, "notes": ["A learned potential took the relaxation's first steps, and DFT finished it. No distortion of lower symmetry was looked for, except any that an order of spins or orbitals brings, so the crystal may be unstable against one.", "The values with spin–orbit coupling rest on a further run, with no atom moved. All the others leave it out. In our tests on six compounds, our DFT code and VASP differed by 0.01 eV per atom on average in the coupling's effect on the formation energy.", "The hull is built from a list of measured and predicted phases of these elements, in the same method. Most of those were relaxed by a learned potential and then loosely by DFT, which in a few left the potential's cell as it was.", "Without spin–orbit coupling, which lowers free atoms of Tl, Pb, Bi and Po, the cohesive energy is too high.", "Through its 6 F, Li shares edges with 3 Tl, and corners with 6 Hg. Through its 6 F, Tl shares edges with 3 Li, and corners with 6 Hg. Through its 6 F, Hg shares corners with 6 Li and 6 Tl.", "The formation energy is relative to bcc Li, hcp Tl, solid Hg and F₂ molecules.", "Our list of phases has no other structure of this formula, so none was compared.", "The gap of a halide in r²SCAN is typically 25 to 35% too narrow, by our tests.", "With spin–orbit coupling a gap in r²SCAN is usually too narrow, so it needn't be nearer the real one than the gap without."], "structure": {"cell": {"a": 5.463, "c": 9.67}, "sites": [["Li", "2c", "1/3", "2/3", 0.25], ["Tl", "2d", "2/3", "1/3", 0.25], ["Hg", "2b", 0, 0, 0], ["F", "12i", 0.0204, 0.3601, 0.1345]], "relaxed_in": "r²SCAN", "before_relaxation": {"source": "a calculated one from the Alexandria database", "space_group": "P-31c", "cell": {"a": 5.565, "c": 9.855}, "sites": [["Li", "2c", "1/3", "2/3", 0.25], ["Tl", "2d", "2/3", "1/3", 0.25], ["Hg", "2b", 0, 0, 0], ["F", "12i", 0.0177, 0.358, 0.1347]]}}, "values": {"formation_energy_eV_per_atom": -2.109, "energy_above_hull_meV_per_atom": 48, "cohesive_energy_eV_per_atom": 3.15, "band_gap_eV": 2.21, "gap_is_direct": true, "least_direct_gap_eV": 2.21, "density_g_per_cm3": 6.99, "volume_Å3_per_atom": 13.88, "magnetic_order": "none", "formation_energy_with_spin_orbit_eV_per_atom": -2.087, "band_gap_with_spin_orbit_eV": 2.1, "least_direct_gap_with_spin_orbit_eV": 2.1, "dimensions_of_bonding": 3, "is_polar": false, "nearest_neighbours_Å": {"Li–F": 2.03, "Tl–F": 2.17, "Hg–F": 2.31}, "neighbours": {"Li": "6 F at 2.03 Å [LiF₆ octahedron, angles 86 to 93°]", "Tl": "6 F at 2.17 Å [TlF₆ octahedron, angles 79 to 96°]", "Hg": "6 F at 2.31 Å [HgF₆ octahedron]", "F": "1 Li at 2.03 Å, 1 Tl at 2.17 Å and 1 Hg at 2.31 Å"}, "shortest_distances_of_other_pairs_Å": {"Li–Tl": 3.15, "Li–Hg": 3.97, "Tl–Hg": 3.97}, "lowest_mixture_of_other_formulas": [{"formula": "LiTlF4", "space_group": "I4_1/a", "share_of_atoms": 0.667, "formation_energy_eV_per_atom": -2.429, "structure_is_from": "OQMD"}, {"formula": "HgF2", "space_group": "Fm-3m", "share_of_atoms": 0.333, "formation_energy_eV_per_atom": -1.614, "structure_is_from": "the Materials Project"}], "energy_above_that_mixture_meV_per_atom": 48}, "notes_on_the_results": {"notes": ["No moments survive from a start with parallel spins.", "The band gap is direct, at Γ."]}, "run_times": {"relaxation_and_ground_state": ["The learned potential PET-MAD, first guess at the structure, which DFT may not use (18 atoms): 11 s on 4 vCPUs (AMD EPYC).", "Our DFT code, r²SCAN single point, 3 runs (18 atoms): from 7 s (32 k-points) to 18 s (48 k-points, spin-polarised) on 4 vCPUs, summing to 35 s.", "Our DFT code, r²SCAN relaxation (18 atoms, 48 k-points, 6 steps): 17 s on 4 vCPUs (Intel Xeon).", "Our DFT code, r²SCAN single point with band energies (18 atoms, 48 k-points, bands at 51 k-points): 10 s on 16 vCPUs (Intel Xeon).", "Our DFT code, r²SCAN single point with band energies (18 atoms, 48 k-points, bands at 27 k-points): 11 s on 4 vCPUs (AMD EPYC).", "Our DFT code, r²SCAN+SOC single point with band energies, 2 runs (18 atoms, 32 k-points): 11 s (bands at 10 k-points) and 12 s (with a search for the band edges over many further k-points) on 16 vCPUs (Intel Xeon).", "Together these used 14 vCPU-minutes."]}}